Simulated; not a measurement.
{"formula": "Be2Si2As3P", "space_group": "C2", "property": "point defect", "of": {"defect": "Nb on Si's site"}, "method": {"name": "HSE06 supercell at one k-point, with the atoms held where r²SCAN left them after a search in PBEsol, and corrected for its size", "program": "VASP 6.6.1, with our DFT code for the band gap and the permittivities, and pydefect 0.10.1 for the correction", "known_error": "Twenty donors' levels were 0.13 eV from measured ones on average, but the eight deeper than 0.1 eV were 0.3 off and the worst 1.2."}, "notes": ["Charges from +1 to −3 were calculated, in a supercell of 48 atoms whose images lie 9.9 Å apart. There, at one mean-value k-point, away from Γ, VASP relaxed 22 defect structures with PBEsol, and then, with r²SCAN, the best at each charge that the defect held. A relaxation stops, often at its first step in the second functional, once it is predicted to gain under 4 meV more in the first or 8 meV in the second, and that gain is counted. One that runs out of steps may have up to 50 meV left. The size correction (after Kumagai and Oba) uses a static permittivity of 10.3 to 10.7 by axis.", "Where Nb has a partly filled d or f shell, its levels are less sure, since its structures and spins come from semilocal functionals, and a hybrid too can misplace such a shell.", "Each charge's spin was chosen at a k-point that splits degenerate levels, and in PBEsol unless another came close there, so a higher one may be the true one. Only the nearest neighbours are listed, so longer bonds may be left out.", "The remaining notes are on the crystal's structure and ground state.", "The gap in r²SCAN is typically 20 to 30% too narrow, by our tests."], "values": {"host_band_gap_eV": 1.6, "stable_charges": [1, 0, -1], "transition_levels": [{"charges": "+1/0", "above_valence_band_eV": 0.33, "below_conduction_band_eV": 1.27}, {"charges": "0/-1", "above_valence_band_eV": 1.2, "below_conduction_band_eV": 0.41}]}, "structure": {"cell": {"a": 11.766, "b": 5.283, "c": 5.275, "beta": 116.52}, "sites": [["Be", "4c", 0.1219, 0, 0.8638], ["Si", "4c", 0.1232, 0.5138, 0.379], ["As", "2a", 0, 0.2419, 0], ["As", "4c", 0.25, 0.2577, 0.7682], ["P", "2b", 0, 0.7697, 0.5]], "relaxed_in": "r²SCAN", "starting_structure": "a calculated one from the Open Quantum Materials Database"}, "ground_state": {"method": "r²SCAN", "program": "our DFT code", "energy_above_hull_meV_per_atom": 4, "magnetic_order": "none"}, "notes_on_the_results": {"notes": ["VASP then ran HSE06 on three of the defect's structures and on the perfect cell, with the atoms held. Those are the states that were stable in r²SCAN or might become so, with any other spin that lay lowest in PBEsol but that neither of the two could hold, and the hybrid hasn't tested any other charge. The valence-band top is the perfect cell's highest level, moved by r²SCAN's step from its k-point to the true top, and the gap of 1.6 eV is HSE06's by our DFT code.", "As the Fermi level rises through the gap, the defect's charge goes from +1 to 0, then −1. (+1/0) lies 0.33 eV above the valence-band top and 1.27 eV below the conduction-band bottom. (0/−1) lies 1.20 eV above the valence-band top and 0.41 eV below the conduction-band bottom.", "Counting from the valence-band top, the study from r²SCAN's energies, in the same gap, has (+1/0) at 0.47 eV; (0/−1) at 1.24 eV.", "At a charge of +1, it has 1 P at 2.41 Å and 3 As at 2.48 Å, where Si had 1 P at 2.27 Å and 3 As at 2.35 Å. At a charge of 0, with one unpaired electron and 83% of the atoms' spin on one Nb, it has 1 P at 2.41 Å and 3 As at 2.48 Å, where Si had 1 P at 2.27 Å and 3 As at 2.35 Å. At a charge of −1, with two unpaired electrons and 86% of the atoms' spin on one Nb, it has 1 P at 2.43 Å and 3 As at 2.51 Å, where Si had 1 P at 2.27 Å and 3 As at 2.35 Å."]}, "run_times": {"this_property": ["Our DFT code, r²SCAN single point (8 atoms, 60 k-points): 9 s on 4 vCPUs (AMD EPYC).", "Our DFT code, HSE06 single point with band energies, 2 runs (8 atoms, 5×5×5 k-mesh, bands at 1 k-point): 63 to 67 s each on 16 vCPUs (AMD EPYC).", "Our DFT code, r²SCAN single point with band energies (8 atoms, 128 k-points, bands at 4 k-points): 13 s on 4 vCPUs (AMD EPYC).", "Our DFT code, r²SCAN DFPT Γ-point phonons, permittivity and Born charges with their ground state (8 atoms, 147 k-points, 9×9×9 k-mesh for the density and further k-points of its own for the field's response): 96 s on 16 vCPUs (AMD EPYC).", "pydefect, finite-size charge corrections, 27 runs: 2 to 4 s each on 4 vCPUs, summing to 63 s.", "Its runs, timed or not, include those on the perfect crystal, and the semilocal search for the defect's structures."]}}